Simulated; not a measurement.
{"formula": "RbOsSbO6", "space_group": "Imma", "property": "band gap", "method": {"name": "HSE06, without phonons or spin–orbit coupling", "program": "dft", "known_error": "In our one test on a magnet of a 4d or 5d metal HSE06's gap was about 2 eV wider than the measured one, and in 44 magnetic insulators of 3d metals it missed by 0.7 eV on average."}, "notes": ["HSE06 with spin–orbit coupling isn't set up here for magnets.", "Spin–orbit coupling, which is left out, may change this gap.", "An atomic sphere holds only a third to three quarters of a 4d or 5d ion's spin.", "Coordinates of k are in the reciprocal axes of the conventional cell.", "The remaining notes are on the crystal's structure and ground state.", "Without a U, r²SCAN can turn an insulating oxide or halide with moments into a metal.", "The magnetic orders were compared without spin–orbit coupling, which is strong on Os, and can change which is lowest.", "r²SCAN can give a metal moments that are too large, or that the real one lacks, and can choose the wrong order."], "caution": "Some of these results are doubtful; see the notes after them.", "structure": {"cell": {"a": 7.189, "b": 7.228, "c": 10.192}, "sites": [["Rb", "4e", 0, 0.25, 0.6337], ["Os", "4a", 0, 0, 0], ["Sb", "4c", 0.25, 0.25, 0.25], ["O", "4e", 0, 0.25, 0.3271], ["O", "4e", 0, 0.25, 0.9465], ["O", "16j", 0.1877, 0.0456, 0.1272]], "relaxed_in": "r²SCAN", "starting_structure": "a calculated one from the Alexandria database"}, "values": {"band_gap_eV": 1.02, "gap_type": "indirect", "valence_top_at": "Γ", "conduction_bottom_at": "zone-boundary point k = (0, 0, 1)", "least_direct_gap_eV": 1.34, "least_direct_gap_at": "zone-boundary point k = (0.5, 0, 0.5)", "band_gap_with_spin_orbit_eV": null, "sizes_of_the_largest_moments_within_atomic_spheres_μB": {"Os": 0.83}}, "ground_state": {"method": "r²SCAN", "program": "dft", "energy_above_hull_meV_per_atom": 23, "band_gap_eV": 0.0, "band_gap_with_spin_orbit_eV": 0.0, "magnetic_order": "antiferromagnetic"}, "notes_on_the_results": {"notes": ["HSE06 can hold up moments and open a false gap in a compound of a 4d or 5d metal that is really a metal, as many ruthenates and molybdates are.", "The structure was relaxed as a metal's, since r²SCAN leaves it no gap.", "The remaining notes are on the crystal's structure and ground state.", "Against the structure on which the magnetic orders were first compared, the lowest one's relaxation shifts atoms by up to 0.09 Å.", "Spin–orbit coupling takes the ground state's density of states at the Fermi level from 0.09 to 0.18 per eV per atom."]}, "run_times": {"this_property": ["HSE06 single point with band energies, 2 runs (18 atoms, 60 k-points, spin-polarised): 1.7 min (bands at 5 k-points) and 2.6 min (bands at 6 k-points) on 16 vCPUs (Intel Xeon)."]}}